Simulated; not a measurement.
{"formula": "ZnGeAs2", "space_group": "I-42d", "property": "relaxed structure and ground state", "method": {"name": "revPBE", "program": "dft", "in_general": "The crystal is relaxed with density functional theory in a plane-wave PAW code, using revPBE, a GGA functional, with spin. DFT starts from a learned potential's guess (PET-MAD or PET-OMat) where that lies near the starting structure, and from the starting structure too where the guess goes far. A few collinear magnetic orders are tried wherever a moment survives, and the relaxation keeps the starting symmetry unless such an order lowers it. All this is at 0 K, for perfectly ordered crystals, without zero-point energy, spin–orbit coupling, a Hubbard U or long-range dispersion forces."}, "values": {"volume_Å3_per_atom": 24.02, "density_g_per_cm3": 4.97, "formation_energy_eV_per_atom": -0.148, "band_gap_eV": 0.0, "magnetic_order": "none"}, "structure": {"cell": {"a": 5.796, "c": 11.438}, "sites": [["Zn", "4a", 0, 0, 0], ["Ge", "4b", 0, 0, 0.5], ["As", "8d", 0.2511, 0.25, 0.125]], "relaxed_in": "revPBE", "starting_structure": "a measured one from the Crystallography Open Database", "before_relaxation": {"space_group": "I-42d", "cell": {"a": 5.67, "c": 11.15}, "sites": [["Zn", "4a", 0, 0, 0], ["Ge", "4b", 0, 0, 0.5], ["As", "8d", 0.264, 0.25, 0.125]]}}, "measured": ["Measured at an unlisted temperature: a = 5.670 Å and c = 11.150 Å (Pfister, Acta Crystallographica 11, 221, 1958; COD 2310650). The relaxed volume is 7.2% larger. In the measured cell, the relaxed fractional coordinates put every atom within 0.08 Å of its measured place."], "notes_on_the_results": {"notes": ["Relaxed ZnGeAs₂: space group I-42d, 8 atoms in the primitive cell, 24.02 Å³ per atom, 4.97 g/cm³", "Neighbours: Zn has 4 As at 2.50 Å [ZnAs₄ tetrahedron]. Ge has 4 As at 2.50 Å [GeAs₄ tetrahedron]. As has 2 Ge at 2.50 Å and 2 Zn at 2.50 Å.", "Formation energy: −0.148 eV per atom, from hcp Zn (space group P6_3/mmc), Ge (space group Fd-3m) and grey As (space group R-3m).", "Magnetism: no moments survive from a start with parallel spins.", "Band gap (revPBE): none, or under 0.05 eV, as the valence and conduction bands touch or nearly do. They are at most 0.01 eV apart, and the search goes no further. The density of states at the Fermi level, averaged over about 0.1 eV, is under 0.02 per eV per atom."]}, "run_times": {"this_calculation": ["revPBE single point, 4 runs (8 atoms): from 15 s (432 k-points) to 33 s (200 k-points, spin-polarised, light settings) on 4 vCPUs (Intel Xeon), summing to 91 s.", "revPBE relaxation, 2 runs (8 atoms): 35 s (200 k-points, 2 steps) and 57 s (5×5×5 k-mesh, 5 steps) on 4 vCPUs (Intel Xeon).", "revPBE single point with band energies, 4 runs (8 atoms, 245 k-points): from 24 s (bands at 14 k-points) to 30 s (bands at 105 k-points) on 4 vCPUs (Intel Xeon), summing to 1.8 min.", "revPBE single point with band energies (8 atoms, 245 k-points, bands at 337 k-points): 22 s on 16 vCPUs (Intel Xeon).", "Together these used 25 vCPU-minutes."]}}